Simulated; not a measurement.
{"material": "amorphous SiO₂/largely crystalline HfO₂ with an oxide layer of 75% Mo and 25% Ge", "family": "dipole layers between amorphous silica and largely crystalline hafnia", "design": {"dopant": "Ge", "codopant": "Mo", "share": 75}, "added_cations_1e14_per_cm2": {"Ge": 1.81, "Mo": 5.44}, "method": "Learned potentials made this structure. NEP89 quenched the two films, and PET-MAD relaxed them, and then, with every mass set to 25 u, melted the middle of the stack at 5000 K, held it at 3200 K for 4.5 ps, cooled it to 1400 K in 9 ps and then to 100 K, and relaxed it. r²SCAN at 500 eV (PAW, Γ point, dipole correction) then relaxed it for up to 12 steps, towards 0.12 eV/Å. Atoms tagged 0 stayed where the potentials put them, and those tagged 2 moved as one body. The undoped stacks' and crystalline oxides' values were calculated beforehand in the DFT code, with the same PAW files. A threshold shift is the vacuum step of a blank, which is the same stack with a layer of HfO₂, less this stack's.", "check_against_measurements": "This method missed its check: for six elements, differences between mean shifts were 0.32 V off, where 0.25 was allowed and predicting no change gives 0.44. That supports a large change's direction, and not its size. The other quantities are unchecked. No measured shift was compared for Ge. No measured shift was compared for Mo.", "limits": "There is no silicon channel, gate metal or fixed charge, and the layer was put at the interface by hand. The potentials have no explicit long-range electrostatics. PET-MAD's energies favour large dipoles more than r²SCAN's do, so it probably exaggerates differences between layers. The slab's free faces can set its gap. The melt's height is fixed by an assumed volume for each oxide, which the added thickness mostly repeats.", "note": "This is one small glass. Its step scatters from glass to glass by 0.6 to 1.2 V, depending on the layer, so only the mean of many is a prediction. A state's shares are as the DFT code divides it among the atoms, and another division would give other shares.", "zero_of_the_shifts": "The blank only adds HfO₂ to HfO₂, which should shift nothing, yet its vacuum step lies 0.26 ± 0.05 V from that of the stack with no layer, for an unknown cause. So the zero of these shifts is unsure by about that much, and those from the blank were mostly more negative than the measured ones. This layer's mean shift is negative from the blank and positive from the stack with no layer, so the calculation doesn't show which way it moves a threshold.", "threshold_shift_of_all_cells_V": {"mean": -0.179, "standard_error": 0.084, "cells": 123, "mean_from_the_stack_with_no_layer": 0.086}, "r2SCAN": {"vacuum_step_hafnia_less_silica_eV": -2.317, "slab_gap_eV": 1.901, "highest_filled_state_shares": {"O": 0.96, "Si": 0.03, "Hf": 0.0, "Mo": 0.01, "Ge": 0.0}, "lowest_empty_state_shares": {"O": 0.35, "Si": 0.0, "Hf": 0.04, "Mo": 0.61, "Ge": 0.0}, "threshold_shift_V": 1.172, "largest_force_left_eV_per_angstrom": 0.088, "dopants": {"Ge": {"effective_coordination_number": 3.98, "oxygen_bond_angstrom": 1.758, "share_of_its_oxygens_on_Si": 0.25, "share_of_its_oxygens_on_Hf": 0.75}, "Mo": {"effective_coordination_number": 4.03, "oxygen_bond_angstrom": 1.792, "share_of_its_oxygens_on_Si": 0.12, "share_of_its_oxygens_on_Hf": 0.76}}, "Si_O_Si_bridges": 43, "oxygens_on_one_Si": 10, "O_O_bonds": 0}, "structure_from_the_learned_potentials": {"cell_angstrom": [10.5, 10.5, 30.0], "elements": "O O O O O O O O O Si O O Si Si O Si Si Si O O O O O O O Si O O O O O Si O O O O O O O O O O Si Si Si O Si O O O Si O O O Si Si O O Si Si Si O Si O Si Si O O Si O Si Si O Hf O O Hf Hf Hf O O Hf Hf O O O O Hf O O O O Hf Hf Hf Hf Hf O O O O Hf Hf O O O Hf O Hf O O O Hf Hf O O Hf O O Hf O Hf O O O Hf Hf O O O O O O Hf O O O O O O O O O O O O O Mo O Mo O Mo O O O Mo O O O Mo Ge O O Ge Mo O O O O O O O O O", "tags": "011011101101010001010010001001110010000111001101111111010001000001001111211122121221111211221111112221122222122211212222221212211111221222121111111111111111111111111111111111", "positions_angstrom": [[2.528, 2.356, 7.544], [3.728, 9.125, 9.64], [9.621, 0.54, 10.226], [9.384, 2.866, 5.271], [5.111, 1.782, 10.489], [2.246, 2.772, 13.708], [9.342, 3.264, 15.431], [5.701, 1.542, 7.929], [4.894, 1.966, 13.151], [2.228, 8.547, 9.433], [9.777, 0.232, 5.54], [1.872, 7.96, 10.918], [1.121, 2.605, 8.318], [10.338, 1.811, 10.899], [4.651, 5.591, 5.001], [5.046, 5.304, 8.155], [5.757, 1.38, 6.316], [10.154, 9.753, 9.429], [10.267, 6.33, 7.356], [9.295, 2.986, 11.213], [6.161, 8.542, 7.658], [0.676, 4.146, 8.161], [2.845, 1.056, 11.838], [8.3, 8.687, 5.989], [2.06, 7.514, 8.141], [2.782, 2.344, 5.925], [4.876, 10.063, 11.962], [6.246, 7.569, 5.215], [6.214, 5.723, 7.123], [9.811, 8.39, 10.196], [1.259, 9.811, 9.176], [2.708, 7.469, 12.238], [2.756, 3.814, 5.237], [6.211, 10.37, 5.842], [7.475, 2.669, 9.428], [10.495, 1.789, 7.476], [9.468, 9.701, 7.995], [2.093, 6.323, 5.832], [4.251, 1.66, 5.703], [6.155, 8.765, 10.228], [1.051, 2.252, 9.886], [3.065, 8.312, 13.587], [6.706, 8.83, 6.161], [8.045, 3.649, 5.857], [4.718, 8.848, 10.917], [6.898, 7.018, 12.191], [3.29, 5.213, 5.82], [7.999, 4.281, 19.16], [0.363, 1.439, 12.362], [5.084, 6.609, 9.109], [4.468, 1.123, 11.824], [5.294, 3.969, 9.015], [7.741, 7.118, 9.496], [1.683, 6.339, 12.806], [1.117, 7.121, 6.87], [8.234, 3.801, 10.323], [1.428, 1.684, 5.276], [7.371, 4.934, 5.029], [9.78, 4.975, 8.122], [1.795, 1.348, 13.052], [6.162, 5.963, 5.518], [6.855, 2.518, 5.88], [9.676, 9.382, 6.424], [8.59, 4.231, 7.297], [10.389, 1.69, 5.844], [6.324, 7.692, 9.016], [3.717, 4.89, 7.35], [0.492, 8.458, 6.179], [0.694, 9.563, 14.865], [9.16, 4.933, 9.6], [5.878, 2.475, 9.232], [0.23, 6.846, 13.401], [3.534, 9.156, 24.999], [10.485, 4.948, 16.355], [10.308, 4.733, 21.159], [9.907, 10.236, 15.558], [1.785, 2.755, 24.569], [1.786, 8.004, 24.567], [9.048, 10.385, 17.321], [7.037, 6.715, 24.936], [4.213, 3.381, 20.866], [3.534, 5.34, 23.468], [5.286, 8.003, 24.567], [2.234, 9.69, 19.264], [9.084, 9.354, 19.002], [4.238, 7.435, 11.627], [8.212, 9.254, 12.031], [0.039, 0.09, 23.468], [0.814, 7.64, 20.436], [1.713, 4.007, 16.387], [0.033, 3.906, 24.992], [5.284, 9.47, 23.179], [0.587, 5.755, 19.499], [5.092, 1.546, 20.934], [5.362, 8.601, 21.19], [8.633, 3.551, 21.104], [3.441, 4.652, 16.864], [5.126, 6.194, 20.2], [0.036, 6.716, 24.935], [3.537, 1.466, 24.941], [1.786, 4.22, 23.177], [6.24, 5.245, 12.709], [9.255, 8.448, 20.657], [8.788, 9.474, 23.175], [1.788, 1.493, 22.987], [8.789, 6.745, 22.981], [8.785, 2.753, 24.562], [0.036, 9.158, 24.993], [7.188, 6.121, 19.728], [7.033, 3.904, 24.988], [5.282, 1.491, 22.981], [7.037, 1.464, 24.932], [3.452, 8.247, 15.476], [6.855, 2.816, 18.455], [5.285, 6.742, 22.984], [9.854, 2.007, 20.412], [5.284, 2.754, 24.562], [8.785, 4.223, 23.174], [8.791, 1.494, 22.979], [0.035, 5.339, 23.467], [1.788, 6.742, 22.984], [7.036, 0.088, 23.466], [0.404, 6.33, 17.656], [3.536, 3.907, 24.995], [8.307, 5.316, 16.463], [7.034, 5.34, 23.467], [3.536, 0.089, 23.473], [5.241, 1.274, 18.732], [7.232, 3.596, 13.607], [5.006, 4.119, 18.302], [2.635, 5.193, 19.118], [3.351, 8.065, 21.258], [1.788, 9.468, 23.175], [8.787, 8.006, 24.564], [8.267, 1.6, 17.931], [3.535, 6.715, 24.939], [0.036, 1.465, 24.939], [5.283, 4.221, 23.173], [3.673, 0.06, 21.337], [7.036, 9.156, 24.992], [7.256, 5.039, 21.432], [6.756, 5.692, 14.726], [3.441, 6.472, 16.249], [5.069, 8.945, 19.136], [2.067, 2.173, 19.539], [6.891, 2.422, 20.489], [1.656, 0.202, 14.174], [7.041, 7.03, 16.124], [0.255, 8.431, 13.767], [7.72, 3.911, 15.285], [6.604, 6.786, 17.845], [5.284, 10.152, 17.88], [6.86, 10.024, 17.18], [4.117, 9.966, 16.596], [0.315, 0.844, 17.86], [1.944, 9.115, 20.814], [4.33, 3.709, 15.404], [9.148, 6.672, 19.729], [7.21, 7.883, 20.845], [0.458, 2.188, 19.014], [3.908, 3.308, 13.774], [0.075, 3.88, 18.433], [6.411, 10.378, 21.274], [4.208, 4.754, 19.8], [8.359, 7.763, 11.297], [4.346, 4.698, 12.809], [5.651, 7.971, 15.531], [8.369, 8.096, 16.077], [9.555, 6.696, 12.269], [6.68, 2.968, 16.349], [7.076, 4.527, 11.135], [1.652, 8.836, 15.957], [0.224, 9.886, 21.338], [10.419, 5.91, 14.656]]}, "structure_after_r2SCAN": {"cell_angstrom": [10.5, 10.5, 30.0], "elements": "O O O O O O O O O Si O O Si Si O Si Si Si O O O O O O O Si O O O O O Si O O O O O O O O O O Si Si Si O Si O O O Si O O O Si Si O O Si Si Si O Si O Si Si O O Si O Si Si O Hf O O Hf Hf Hf O O Hf Hf O O O O Hf O O O O Hf Hf Hf Hf Hf O O O O Hf Hf O O O Hf O Hf O O O Hf Hf O O Hf O O Hf O Hf O O O Hf Hf O O O O O O Hf O O O O O O O O O O O O O Mo O Mo O Mo O O O Mo O O O Mo Ge O O Ge Mo O O O O O O O O O", "tags": "011011101101010001010010001001110010000111001101111111010001000001001111211122121221111211221111112221122222122211212222221212211111221222121111111111111111111111111111111111", "positions_angstrom": [[2.528, 2.356, 7.544], [3.748, 9.145, 9.625], [9.666, 0.502, 10.27], [9.384, 2.866, 5.271], [5.116, 1.813, 10.49], [2.322, 2.79, 13.754], [9.457, 3.372, 15.637], [5.701, 1.542, 7.929], [4.967, 1.992, 13.157], [2.25, 8.552, 9.426], [9.777, 0.232, 5.54], [1.913, 8.009, 10.942], [1.121, 2.605, 8.318], [10.379, 1.792, 10.916], [4.651, 5.591, 5.001], [5.046, 5.304, 8.155], [5.757, 1.38, 6.316], [10.173, 9.738, 9.421], [10.267, 6.33, 7.356], [9.325, 2.958, 11.216], [6.161, 8.542, 7.658], [0.676, 4.146, 8.161], [2.895, 1.068, 11.895], [8.3, 8.687, 5.989], [2.06, 7.514, 8.141], [2.782, 2.344, 5.925], [4.933, 10.093, 11.946], [6.246, 7.569, 5.215], [6.214, 5.723, 7.123], [9.844, 8.351, 10.168], [1.274, 9.81, 9.168], [2.762, 7.528, 12.261], [2.756, 3.814, 5.237], [6.211, 10.37, 5.842], [7.486, 2.665, 9.437], [10.495, 1.789, 7.476], [9.468, 9.701, 7.995], [2.093, 6.323, 5.832], [4.251, 1.66, 5.703], [6.181, 8.77, 10.213], [1.071, 2.235, 9.886], [3.151, 8.336, 13.638], [6.706, 8.83, 6.161], [8.045, 3.649, 5.857], [4.748, 8.885, 10.896], [6.968, 7.001, 12.216], [3.29, 5.213, 5.82], [7.992, 4.206, 19.321], [0.42, 1.466, 12.386], [5.089, 6.609, 9.116], [4.515, 1.148, 11.833], [5.319, 3.976, 9.015], [7.746, 7.092, 9.518], [1.746, 6.397, 12.841], [1.117, 7.121, 6.87], [8.257, 3.776, 10.343], [1.428, 1.684, 5.276], [7.371, 4.934, 5.029], [9.78, 4.975, 8.122], [1.842, 1.371, 13.097], [6.162, 5.963, 5.518], [6.855, 2.518, 5.88], [9.676, 9.382, 6.424], [8.59, 4.231, 7.297], [10.389, 1.69, 5.844], [6.34, 7.683, 9.011], [3.717, 4.89, 7.35], [0.492, 8.458, 6.179], [0.732, 9.586, 14.917], [9.155, 4.923, 9.607], [5.89, 2.48, 9.225], [0.293, 6.892, 13.436], [3.519, 9.073, 25.174], [10.615, 5.043, 16.452], [10.281, 4.67, 21.33], [9.953, 10.237, 15.651], [1.77, 2.673, 24.744], [1.771, 7.922, 24.742], [9.021, 10.287, 17.399], [7.022, 6.632, 25.111], [4.196, 3.328, 21.037], [3.519, 5.258, 23.644], [5.27, 7.921, 24.743], [2.207, 9.598, 19.463], [9.076, 9.326, 19.144], [4.274, 7.49, 11.631], [8.267, 9.245, 12.007], [0.024, 0.008, 23.643], [0.787, 7.555, 20.619], [1.815, 4.052, 16.547], [0.018, 3.823, 25.168], [5.269, 9.388, 23.355], [0.562, 5.685, 19.632], [5.09, 1.501, 21.11], [5.34, 8.567, 21.337], [8.63, 3.467, 21.275], [3.577, 4.636, 16.929], [5.114, 6.136, 20.366], [0.021, 6.634, 25.11], [3.521, 1.383, 25.117], [1.771, 4.137, 23.352], [6.368, 5.247, 12.815], [9.209, 8.406, 20.78], [8.772, 9.392, 23.351], [1.772, 1.41, 23.162], [8.773, 6.663, 23.156], [8.77, 2.671, 24.737], [0.021, 9.075, 25.168], [7.167, 6.035, 19.898], [7.017, 3.821, 25.164], [5.267, 1.409, 23.156], [7.021, 1.382, 25.108], [3.495, 8.246, 15.535], [6.855, 2.746, 18.596], [5.27, 6.66, 23.159], [9.836, 1.971, 20.499], [5.268, 2.672, 24.738], [8.77, 4.14, 23.349], [8.776, 1.412, 23.155], [0.02, 5.257, 23.642], [1.773, 6.659, 23.159], [7.02, 0.005, 23.642], [0.462, 6.373, 17.829], [3.52, 3.824, 25.17], [8.473, 5.484, 16.593], [7.019, 5.257, 23.642], [3.52, 0.006, 23.648], [5.193, 1.24, 18.903], [7.37, 3.688, 13.801], [4.984, 4.071, 18.473], [2.6, 5.182, 19.352], [3.331, 8.014, 21.458], [1.773, 9.386, 23.35], [8.772, 7.924, 24.739], [8.224, 1.518, 18.021], [3.52, 6.632, 25.114], [0.02, 1.382, 25.114], [5.268, 4.138, 23.348], [3.707, -0.01, 21.518], [7.021, 9.073, 25.168], [7.246, 4.962, 21.603], [6.888, 5.814, 14.863], [3.54, 6.463, 16.304], [5.051, 8.878, 19.292], [2.038, 2.134, 19.616], [6.887, 2.349, 20.653], [1.687, 0.236, 14.236], [7.114, 7.096, 16.321], [0.288, 8.482, 13.79], [7.845, 4.057, 15.472], [6.572, 6.662, 17.964], [5.21, 10.118, 18.047], [6.779, 10.042, 17.348], [4.063, 9.939, 16.74], [0.274, 0.787, 17.974], [1.89, 9.01, 20.999], [4.391, 3.652, 15.474], [9.115, 6.623, 19.87], [7.183, 7.819, 20.998], [0.43, 2.156, 19.091], [3.988, 3.311, 13.817], [0.066, 3.866, 18.517], [6.424, 10.317, 21.457], [4.173, 4.703, 19.964], [8.422, 7.748, 11.299], [4.462, 4.753, 12.952], [5.729, 8.025, 15.72], [8.4, 8.244, 16.464], [9.622, 6.693, 12.311], [6.758, 3.199, 16.558], [7.128, 4.459, 11.241], [1.686, 8.807, 15.984], [0.198, 9.826, 21.52], [10.534, 5.989, 14.737]]}, "run_times": ["melt and quench of 2 cells with the learned potential PET-MAD, 64 runs (174 atoms): 3,781 to 7,024 s each on 4 vCPUs (AMD EPYC, Intel Xeon).", "r²SCAN relaxation, 128 runs (174 atoms): 132 to 1,080 s each on 16 vCPUs (AMD EPYC, Intel Xeon).", "HSE06 single point, 3 runs (174 atoms): 662 to 1,084 s each on 16 vCPUs (AMD EPYC, Intel Xeon)."]}